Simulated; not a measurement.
{"formula": "Li2Ca3MgSi2N6", "space_group": "C2/m", "property": "refractive index and optical absorption", "method": {"name": "r²SCAN by independent particles, moved to HSE06's gap, without excitons, local fields, phonons or spin–orbit coupling", "program": "dft", "known_error": "In our tests on 54 crystals with direct gaps over 1.2 eV, it missed the refractive index measured below the gap by 3% on average, while Abbe numbers were about a quarter too high, and absorption near the edge was often only half the measured."}, "notes": ["The onsets share the error of HSE06's gap. In our tests on 150 semiconductors to which it gave 1 to 4 eV, HSE06 missed the measured gap by 0.3 eV on average, and was up to about 1 eV too narrow in ionic ones.", "Coordinates of k are in the reciprocal axes of the conventional cell.", "The remaining notes are on the crystal's structure and ground state.", "The gap in r²SCAN is typically 20 to 30% too narrow, by our tests."], "values": {"refractive_index_at_long_wavelengths": 2.08, "electronic_permittivity": 4.32, "refractive_index_at_589_nm": 2.14, "refractive_index_at_589_nm_by_polarisation": {"at 21° from a": 2.13, "at 31° from c": 2.14, "along b": 2.14}, "birefringence_at_long_wavelengths": 0.011, "birefringence_at_589_nm": 0.016, "abbe_number": 26, "onset_of_direct_absorption_at_1_per_μm_eV": 3.94, "onset_above_band_gap_eV": 0.02, "onset_of_direct_absorption_at_10_per_μm_eV": 4.92, "direct_absorption_at_589_nm_per_μm": 0, "efficiency_of_an_ideal_solar_cell_0.5_μm_thick_by_direct_absorption_percent": 0.1}, "structure": {"cell": {"a": 5.923, "b": 9.778, "c": 11.719, "beta": 99.65}, "sites": [["Li", "8j", 0.1744, 0.1755, 0.5594], ["Ca", "4g", 0, 0.1823, 0], ["Ca", "8j", 0.0509, 0.3232, 0.7464], ["Mg", "4i", 0.0644, 0, 0.722], ["Si", "4i", 0.3108, 0, 0.4366], ["Si", "4i", 0.3534, 0, 0.9187], ["N", "4i", 0.3394, 0, 0.0699], ["N", "4i", 0.3942, 0, 0.5916], ["N", "8j", 0.1571, 0.1441, 0.3825], ["N", "8j", 0.2341, 0.1444, 0.8512]], "relaxed_in": "r²SCAN", "starting_structure": "a calculated one from the Open Quantum Materials Database"}, "ground_state": {"method": "r²SCAN", "program": "dft", "energy_above_hull_meV_per_atom": 0, "magnetic_order": "none"}, "notes_on_the_results": {"notes": ["Every transition is moved up by 0.81 eV, which makes the least direct gap 3.92 eV, as in HSE06. That is also its band gap.", "The transition across r²SCAN's least direct gap, at the zone-boundary point k = (0, 1, 0), is weak: its Kane energy 2|p|²/m is 0.61 eV, as a mean over polarisations. The first transition at that point whose mean Kane energy is 1 eV or more lies 0.92 eV higher.", "Some polarisation reaches 1 per μm at 3.92 eV, and at 4.80 eV all of them do, a spread of 0.88 eV. The first polarisation lies along b and the last at 11° from c, 90° apart.", "Up to 11 eV, the mean ε₂, smoothed by 0.1 eV, has a peak of 5.8 at 7.0 eV."]}, "run_times": {"this_property": ["HSE06 single point with band energies (28 atoms, 24 k-points, bands at 2 k-points): 23 s on 16 vCPUs (Intel Xeon).", "r²SCAN single point with independent-particle optics (28 atoms, 54 k-points, 190 bands, k·p interpolation between the k-points): 3.1 min on 4 vCPUs (Intel Xeon).", "r²SCAN single point with independent-particle optics (28 atoms, 54 k-points, 1 k-point for the optics, 72 empty bands): 7 s on 16 vCPUs (AMD EPYC).", "Together these used 21 vCPU-minutes."]}}